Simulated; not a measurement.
{"formula": "Sc2O3", "space_group": "Ia-3", "property": "point defect", "of": {"defect": "interstitial Zn"}, "method": {"name": "DD-RSH-CAM supercell at one k-point, with the atoms relaxed from where r²SCAN left them after a search in PBEsol, and corrected for its size, with r²SCAN's changes of energy in a larger supercell of 160 atoms", "program": "VASP 6.6.1, with our DFT code for the band gap and the permittivities, and pydefect 0.10.1 for the correction", "known_error": "This sort of defect wasn't checked systematically, but donors' levels deeper than 0.1 eV were 0.4 eV from measured ones on average, and anion vacancies' 0.2 eV; those tests had no larger supercell and no relaxation in the hybrid. This method failed a later check on impurities of many sorts, though it would have passed without the cases in Ge. It missed 6 of 24 measured levels, and we allowed at most a fifth. With each missed one put at a band edge, it was off by 19% of the gap on average, and a guess of mid-gap by 28%. That leaves out 82 more, which it hadn't settled or hadn't been run for. Of the 17 in hosts other than Ge it missed 3, and was off by 14%, against that guess's 25%."}, "notes": ["Each charge's spin was chosen at a k-point that splits degenerate levels, and in PBEsol unless another came close there, so a higher one may be the true one. Only its likeliest places were calculated, so a lower one may have been missed. Only the nearest neighbours are listed, so longer bonds may be left out.", "The remaining notes are on the crystal's structure and ground state.", "The gap in r²SCAN is typically 20 to 30% too narrow, by our tests."], "caution": "Some of these results are doubtful; see the notes after them.", "values": {"host_band_gap_eV": 7.29, "stable_charges": [2, 0, -1, -2], "transition_levels": [{"charges": "+2/0", "above_valence_band_eV": 5.57, "below_conduction_band_eV": 1.71}, {"charges": "0/-1", "above_valence_band_eV": 6.36, "below_conduction_band_eV": 0.92}, {"charges": "-1/-2", "above_valence_band_eV": 6.39, "below_conduction_band_eV": 0.89}]}, "structure": {"cell": {"a": 9.836}, "sites": [["Sc", "8a", 0, 0, 0], ["Sc", "24d", 0.2859, 0, 0.25], ["O", "48e", 0.0955, 0.1415, 0.6312]], "relaxed_in": "r²SCAN", "starting_structure": "a measured one from the Crystallography Open Database"}, "ground_state": {"method": "r²SCAN", "program": "our DFT code", "energy_above_hull_meV_per_atom": 0, "magnetic_order": "none"}, "notes_on_the_results": {"notes": ["Charges from +2 to −2 were calculated, in a supercell of 80 atoms whose images lie 9.8 Å apart. There, at one mean-value k-point, away from Γ, VASP relaxed 14 defect structures with PBEsol, and then, with r²SCAN, the best at each charge that the defect held. A relaxation stops, often at its first step in the second functional, once it is predicted to gain under 4 meV more in the first or 8 meV in the second, and that gain is counted. One that runs out of steps may have up to 50 meV left. The size correction (after Kumagai and Oba) uses a static permittivity of 15.6.", "VASP then relaxed the perfect cell and five of the defect's structures in DD-RSH-CAM, on the same lattice. The perfect cell's atoms moved by up to 0.02 Å, which gained 0.05 eV, and the defect's structures were given the same moves beforehand. The valence-band top is the perfect cell's highest level, moved by r²SCAN's step from its k-point to the true top. The gap of 7.29 eV is DD-RSH-CAM's by our DFT code on r²SCAN's structure, plus the 0.05 eV by which relaxing widened it at the cell's k-point. DD-RSH-CAM's share of exact exchange falls from 100% at short range to 24% at long range, which is the inverse of the crystal's electronic permittivity, and is half way between at 0.3 Å.", "With r²SCAN, VASP also relaxed the states that are stable or nearly so in a larger supercell, of 160 atoms whose images lie 13.9 Å apart, and corrected them likewise. That changed their energies by −0.05 eV at +2, +0.03 eV at +1, +0.02 eV at 0, −0.07 eV at −1 and −0.05 eV at −2. DD-RSH-CAM wasn't run in that cell, and its energies at those charges are given the same changes.", "As the Fermi level rises through the gap, the defect's charge goes from +2 to 0, then −1, then −2. (+2/0) lies 5.57 eV above the valence-band top and 1.71 eV below the conduction-band bottom. It takes more than one electron at once (negative U), and there the charge +1 lies 0.23 eV higher. (0/−1) lies 6.36 eV above the valence-band top and 0.92 eV below the conduction-band bottom. (−1/−2) lies 6.39 eV above the valence-band top and 0.89 eV below the conduction-band bottom.", "Counting from the valence-band top, the study from r²SCAN's energies, in HSE06's gap of 5.7 eV, has (+2/0) at 4.38 eV; (0/−2) at 5.19 eV. That puts (+2/0) 1.31 eV and (0/−2) 0.51 eV below HSE06's conduction-band bottom.", "At a charge of +2, it has 6 O at 2.07 to 2.18 Å and 1 Sc at 2.52 Å. At a charge of 0, it has 3 O at 2.03 Å and 4 Sc at 2.47 Å. At a charge of −1, with one unpaired electron and 58% of the atoms' spin on two Sc and one Zn, it has 2 O at 1.92 to 1.95 Å, and one O atom has moved 0.8 Å away from it. At a charge of −2, it has 2 O at 1.93 to 1.96 Å, and one O atom has moved 0.8 Å away from it.", "The defect's own relaxation in DD-RSH-CAM gained 0.02 eV at +2, 0.03 eV at +1, 0.03 eV at 0, 0.04 eV at −1 and 0.04 eV at −2.", "The following capture's numbers are only for information, and aren't settled, since one of its two states isn't counted as stable. At a charge of 0 the defect can capture a hole from the valence-band top, which frees 5.34 eV. The atoms then move, by 1.9 amu^½ Å in mass-weighted distance, and give 1.17 eV to phonons, so the emission peaks at 4.16 eV. Of that relaxation, 0.35 eV is the correction for the cell's size, mostly for the ions' polarisation beyond it. The motion and its forces are only those within the cell. By the forces that set off that motion, the phonons' mean energy is 70 meV, and so the Huang–Rhys factor is 17. That makes the band 0.68 eV wide at half its height in the cold, and 0.72 eV at 300 K. The two states' parabolas cross 3.7 eV up, which is the classical barrier to capture without light. Any error in DD-RSH-CAM's gap passes into these energies. This capture is at the level (+1/0), 5.34 eV above the valence-band top and 1.95 eV below the conduction-band bottom. That isn't among the levels above, since the state at a charge of +1 misses being stable by 0.23 eV where it comes nearest. In that state, with one unpaired electron and 35% of the atoms' spin on one Zn, it has 3 O at 2.01 Å.", "The charge −1 is stable by only 0.01 eV, which is within this method's error, so it may not be stable at all. In our tests on nine oxides of Zn, Cd or main-group metals, DD-RSH-CAM's gap was always wider than the measured one, by 0.7 eV on average. So this gap may be too wide, and levels may lie nearer one edge or both than is given.", "The functionals r²SCAN, HSE06 and DD-RSH-CAM agree that this defect can turn positive (a donor level) or negative (an acceptor level), but not on its charges: in r²SCAN and HSE06 it is stable at a charge of +2, 0 and −2; in DD-RSH-CAM at +2, 0, −1 and −2. A level counts here however deep it is, and needn't dope the crystal. Further charges may be stable in r²SCAN and HSE06. Of the levels that can be compared, (+2/0) differs most: r²SCAN, HSE06 and DD-RSH-CAM put it 77%, 80% and 76% of the way up their gaps, and differ by 4% of the gap. These results aren't independent: each hybrid starts from r²SCAN's structures and spins and tries no other charge, and r²SCAN takes HSE06's band edges.", "Across a series of dopants between the atoms in this crystal, r²SCAN, HSE06 and DD-RSH-CAM mostly agree on the trend of the levels that all three give as values. Among 12 dopants, 86 pairs of those levels have the same charges and lie at least 5% of the gap apart in some functional, and all three put 81 of these pairs in the same order. That leaves out any level that one of them doesn't settle, on which they may agree less. On whether a dopant can turn positive, negative, both or neither anywhere in the gap, they agree for 13 of the 13 whose stable charges all three give.", "The remaining notes are on the crystal's structure and ground state.", "Only estimates put some other structures of this formula higher, so one may still be lower. They rest partly on a stored DFT result in ABINIT's r²SCAN, shifted by a fit to the scale of our DFT code's r²SCAN, and partly on a structure that a learned potential relaxed, and DFT didn't."]}, "run_times": {"this_property": ["Our DFT code, r²SCAN DFPT permittivity and Born charges with their ground state (40 atoms, 3×3×3 k-mesh, further k-points of its own for the field's response): 35 s on 16 vCPUs (AMD EPYC).", "Our DFT code, RPA@r²SCAN dielectric matrix at one q-point with its ground state (40 atoms, 1 k-point, 1,985 empty bands, 150 eV screening cutoff): 77 s on 16 vCPUs (Intel Xeon).", "Our DFT code, DD-RSH-CAM single point (40 atoms, 3×3×3 k-mesh): 1.9 min on 16 vCPUs (AMD EPYC).", "Our DFT code, DD-RSH-CAM's screened stand-in single point with band energies (40 atoms, 3×3×3 k-mesh, bands at 3 k-points): 4.7 min on 16 vCPUs (Intel Xeon).", "Our DFT code, r²SCAN single point (40 atoms, 3×3×3 k-mesh): 9 s on 4 vCPUs (AMD EPYC).", "Our DFT code, HSE06 single point with band energies (40 atoms, 3×3×3 k-mesh, bands at 3 k-points): 2.1 min on 16 vCPUs (AMD EPYC).", "Our DFT code, r²SCAN single point with band energies (40 atoms, 4×4×4 k-mesh, bands at 4 k-points): 6 s on 16 vCPUs (AMD EPYC).", "Our DFT code, r²SCAN DFPT Γ-point phonons, permittivity and Born charges with their ground state (40 atoms, 3×3×3 k-mesh, further k-points of its own for the field's response): 77 s on 16 vCPUs (AMD EPYC).", "pydefect, finite-size charge corrections, 25 runs: 2 to 3 s each on 4 vCPUs, summing to 53 s.", "Its runs, timed or not, include those on the perfect crystal, and the semilocal search for the defect's structures."]}}